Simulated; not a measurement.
{"material": "Pd₂Si on AlGaSb₂(110)", "family": "semiconductors under one contact", "design": {"semiconductor": "AlGaSb2", "face": "(110)", "contact": "Pd2Si"}, "name": "Pd₂Si on AlGaSb₂(110)", "semiconductor": "AlGaSb2", "semiconductor_face": "(110)", "contact": "Pd2Si", "contact_structure": "Fe₂P type", "contact_space_group": "P-62m", "spin": "none, so any magnetic order is left out", "terminating_element": null, "segregated_element": null, "method": "Periodic cells of alternating semiconductor and contact, each with two interfaces and its own orientation of the contact, which takes the strain. The learned potential PET-MAD chose each cell's endings and arrangement. Our DFT code then relaxed all but the semiconductor's middle in r²SCAN (PAW, 480 eV). A barrier joins r²SCAN's Fermi level to the bulk's HSE06 band edges through the electrostatic potential in that middle, with spin–orbit coupling in the valence edge. It and the interface energy are means of the cell's two interfaces. The interface energy is against the bulk semiconductor and the strained contact, whose strain energy is the learned potential's, at the chemical potentials given, which are in the middle of any range that is left free, and against the pure element for any added atoms. That with no reservoir has each cell at the potentials that favour it least, of those that the two crystals allow with the difference between the two mixed elements held as given. A relaxation has settled once its forces are under 0.12 eV/Å and the next step promises under 0.03 eV, or once they are under 0.35 eV/Å and two steps have gained under 0.03 eV.", "check_against_measurements": {"summary": "The calculated electron barriers were compared with 84 published values, for cleanly laid metals and a few silicides on 16 semiconductors, and their difference between two semiconductors under one contact was 0.42 eV off (root mean square), or 0.38 eV without two partly finished cases. Diamond, SiC, GaN and ZnO were then set aside, as their barriers had been 0.6 to 1.2 eV off in separate checks of changing the contact, and on the other eleven it was 0.30 eV off, against 0.58 eV for predicting none, with barriers that were 0.16 eV too low on average, and nearly 0.4 eV on ZnS, ZnTe and CdTe. The difference between two contacts on one III–V crystal was worse than predicting none, and so was that between two nitrides or other such compounds on Si or Ge. On Ge, counting a later comparison, six of the seven contacts that were calculated under 0.35 eV measure 0.49 to 0.60. The ordered alloys, InAs, GaSb, AlSb, AlP, BP, BAs, BeTe, CdSe, the polar faces of CdS, compound contacts on any of these but Si and Ge, hole barriers, interface energies and the effect of changing the face are unchecked.", "properties": {"electron barrier": {"bar": "missed, with an error in a change of 0.42 eV, against a bar of 0.40 and 1.50 for predicting no change, once two partly finished cases are counted", "least_change_taken_as_resolved": "0.45 eV"}}, "failed": {"a barrier's change between two contacts on one III–V crystal": "an error in a change of 0.22 eV, against a bar of 0.40 and 0.17 for predicting no change", "a barrier's change between two nitrides or other such compounds on Si or Ge": "an error in a change of 0.36 eV, against a bar of 0.40 and 0.26 for predicting no change"}}, "notes": ["every interface is clean and at 0 K; the search lets the outer 3 to 4 Å of each crystal mix, which for a reactive metal can take up most or all of the contact, as that may be only 11 Å thick", "the search is short and can miss the lowest arrangement, and the barriers have no image lowering or band bending", "the k-mesh is shifted to leave out the zone's centre, so states at a band's very edge aren't sampled; a negative barrier means that the Fermi level lies in the band, and its size is rough", "VASP supplied the band edges' small steps from the k-mesh to the true extrema, and the spin–orbit shift", "the two mixed elements' chemical potentials differ as the energies of formation of AlSb and GaSb do, or as nearly as the contact allows", "AlGaSb₂ is an ordered crystal, which stands for the alloy with equal parts", "a parent compound's calculated gap is 0.2 to 0.4 eV too narrow, so this crystal's is probably narrower than the real alloy's"], "caution": "Some of these results are doubtful; see the notes after them.", "electron_barrier_eV": 0.49, "hole_barrier_eV": 0.36, "hse06_band_gap_eV": 0.85, "interface_energy_J_per_m2": 0.5, "interface_energy_with_no_reservoir_J_per_m2": 1.03, "values_are": "means over the cells", "cells_without_a_result": 0, "barrier_standard_error_eV": 0.08, "barrier_standard_error_is": "from the 0.14 eV by which such a contact's cells usually scatter", "chemical_potentials_against_the_elements_eV": {"Al": -0.3, "Ga": -0.23, "Sb": -0.23, "Pd": -0.52, "Si": -1.04}, "cells": [{"contact_face": "(10-11)", "contact_strains_percent": [-1.1, -4.9], "area_angstrom2": 80.4, "formula": "Al18Ga20Pd47Sb36Si18", "electron_barrier_eV": 0.47, "hole_barrier_eV": 0.38, "interface_energy_J_per_m2": 0.47, "k_mesh": [4, 2, 1], "largest_force_eV_per_angstrom": 0.072, "relaxation_settled": true, "thickest_mixed_layer_angstrom": 1.1, "contact_atoms": 65, "contact_atoms_over_3.6_angstrom_from_the_semiconductors": 36, "structure_from_the_learned_potential": {"lattice_angstrom": [[0.0, 6.152, 0.0], [-13.075, 0.0, 0.0], [-1.297, 0.206, 37.372]], "species": ["Si", "Si", "Pd", "Si", "Si", "Pd", "Si", "Si", "Pd", "Pd", "Pd", "Pd", "Pd", "Pd", "Pd", "Pd", "Pd", "Pd", "Ga", "Ga", "Ga", "Ga", "Sb", "Sb", "Sb", "Pd", "Al", "Sb", "Sb", "Al", "Sb", "Al", "Sb", "Sb", "Ga", "Ga", "Ga", "Sb", "Sb", "Al", "Sb", "Al", "Sb", "Al", "Ga", "Sb", "Ga", "Sb", "Ga", "Sb", "Sb", "Al", "Sb", "Al", "Sb", "Al", "Ga", "Sb", "Ga", "Sb", "Ga", "Sb", "Sb", "Al", "Sb", "Al", "Sb", "Al", "Ga", "Sb", "Ga", "Sb", "Ga", "Sb", "Sb", "Al", "Sb", "Sb", "Al", "Al", "Ga", "Ga", "Sb", "Ga", "Sb", "Sb", "Sb", "Sb", "Sb", "Al", "Al", "Al", "Ga", "Pd", "Pd", "Pd", "Pd", "Pd", "Pd", "Pd", "Pd", "Pd", "Pd", "Si", "Si", "Pd", "Si", "Si", "Pd", "Si", "Si", "Pd", "Pd", "Pd", "Pd", "Pd", "Pd", "Pd", "Pd", "Pd", "Pd", "Si", "Si", "Si", "Si", "Pd", "Pd", "Si", "Si", "Pd", "Pd", "Pd", "Pd", "Pd", "Pd", "Pd", "Pd", "Pd", "Pd"], "cartesian_positions_angstrom": [[-8.645, 1.7, -16.165], [-2.068, 4.799, -16.076], [-6.038, 2.399, -15.765], [-6.099, 4.835, -15.596], [-12.627, 1.778, -15.526], [-12.625, 5.432, -15.605], [-3.632, 1.728, -15.295], [-10.11, 4.775, -15.157], [-10.494, 0.899, -14.869], [-3.966, 4.038, -14.818], [-7.898, 6.122, -14.518], [-1.376, 3.058, -14.368], [-5.184, 0.405, -14.012], [-11.575, 3.404, -13.965], [-8.806, 2.787, -13.805], [-2.29, 5.984, -13.787], [-12.841, 0.968, -13.22], [-6.348, 4.05, -13.216], [-0.276, 4.738, -12.815], [-4.355, 2.496, -12.802], [-8.688, 4.919, -12.495], [-4.088, 5.197, -12.302], [-6.996, 1.52, -12.279], [-10.599, 1.712, -12.064], [-1.944, 1.781, -11.963], [-11.031, 5.175, -11.708], [-6.603, 3.058, -9.963], [-0.012, 4.711, -9.85], [-8.759, 4.684, -9.771], [-10.927, 3.158, -9.77], [-4.349, 4.529, -9.752], [-2.097, 3.099, -9.65], [-6.538, 1.593, -7.691], [-10.893, 1.551, -7.637], [-13.035, 6.157, -7.615], [-4.388, 0.025, -7.622], [-8.702, 0.073, -7.586], [-2.16, 1.484, -7.574], [-8.716, 4.62, -5.448], [-10.896, 3.076, -5.448], [-4.358, 4.62, -5.448], [-6.537, 3.076, -5.448], [0.0, 4.62, -5.448], [-2.179, 3.076, -5.448], [-8.716, 0.0, -3.269], [-10.896, 1.532, -3.269], [-4.358, 0.0, -3.269], [-6.537, 1.532, -3.269], [0.0, 0.0, -3.269], [-2.179, 1.532, -3.269], [-8.716, 4.62, -1.09], [-10.896, 3.076, -1.09], [-4.358, 4.62, -1.09], [-6.537, 3.076, -1.09], [0.0, 4.62, -1.09], [-2.179, 3.076, -1.09], [-8.716, 0.0, 1.09], [-10.896, 1.532, 1.09], [-4.358, 0.0, 1.09], [-6.537, 1.532, 1.09], [0.0, 0.0, 1.09], [-2.179, 1.532, 1.09], [-8.716, 4.62, 3.269], [-10.896, 3.076, 3.269], [-4.358, 4.62, 3.269], [-6.537, 3.076, 3.269], [0.0, 4.62, 3.269], [-2.179, 3.076, 3.269], [-8.716, 0.0, 5.448], [-10.896, 1.532, 5.448], [-4.358, 0.0, 5.448], [-6.537, 1.532, 5.448], [0.0, 0.0, 5.448], [-2.179, 1.532, 5.448], [-8.739, 4.544, 7.554], [-6.499, 3.113, 7.6], [-13.076, 4.6, 7.601], [-4.322, 4.627, 7.643], [-2.168, 3.069, 7.64], [-10.934, 3.04, 7.662], [-8.805, 0.102, 9.53], [-0.022, 0.012, 9.729], [-6.551, 1.52, 9.736], [-4.299, 0.014, 9.831], [-2.152, 1.601, 9.88], [-10.947, 1.586, 9.917], [-8.812, 5.061, 11.909], [-0.254, 4.69, 12.029], [-3.803, 4.723, 12.198], [-6.726, 2.235, 12.29], [-1.401, 2.066, 12.486], [-10.621, 1.993, 12.662], [-6.399, 5.722, 12.752], [-4.452, 1.177, 13.08], [-10.981, 4.367, 13.141], [-2.027, 6.083, 13.669], [-8.527, 3.09, 13.683], [-12.394, 0.61, 13.703], [-5.587, 3.631, 13.934], [-9.477, 0.343, 14.223], [-2.783, 3.143, 14.318], [-6.83, 1.155, 14.73], [-0.283, 4.252, 14.826], [-0.61, 1.943, 15.131], [-7.115, 4.997, 15.23], [-11.211, 2.573, 15.374], [-11.235, 5.151, 15.408], [-4.654, 1.935, 15.444], [-4.708, 5.677, 15.621], [-8.72, 1.966, 15.99], [-2.183, 4.975, 16.035], [-2.52, 1.121, 16.3], [-9.102, 4.277, 16.235], [-13.034, 0.172, 16.748], [-6.531, 3.139, 16.73], [-10.289, 0.531, 17.043], [-3.752, 3.541, 17.062], [-0.974, 3.204, 17.44], [-7.516, 0.199, 17.399], [-11.496, 4.228, 17.804], [-4.934, 1.162, 17.925], [-11.825, 1.942, 18.166], [-5.287, 5.017, 18.098], [-9.342, 5.05, 18.6], [-2.766, 1.958, 18.65], [-9.318, 2.604, 18.598], [-2.775, 5.639, 18.652], [-0.262, 4.994, 19.139], [-6.793, 1.955, 19.15], [-0.609, 1.142, 19.42], [-7.156, 4.259, 19.32], [-11.139, 0.096, 19.841], [-4.585, 3.254, 19.856], [-8.36, 0.493, 20.153], [-1.813, 3.561, 20.234], [-12.119, 3.21, 20.523], [-5.574, 0.088, 20.535], [-9.548, 4.201, 20.974], [-3.002, 1.154, 20.997]]}, "structure_relaxed_in_r2scan": {"lattice_angstrom": [[0.0, 6.152, 0.0], [-13.075, 0.0, 0.0], [-1.283, 0.202, 37.345]], "species": ["Si", "Si", "Pd", "Si", "Si", "Pd", "Si", "Si", "Pd", "Pd", "Pd", "Pd", "Pd", "Pd", "Pd", "Pd", "Pd", "Pd", "Ga", "Ga", "Ga", "Ga", "Sb", "Sb", "Sb", "Pd", "Al", "Sb", "Sb", "Al", "Sb", "Al", "Sb", "Sb", "Ga", "Ga", "Ga", "Sb", "Sb", "Al", "Sb", "Al", "Sb", "Al", "Ga", "Sb", "Ga", "Sb", "Ga", "Sb", "Sb", "Al", "Sb", "Al", "Sb", "Al", "Ga", "Sb", "Ga", "Sb", "Ga", "Sb", "Sb", "Al", "Sb", "Al", "Sb", "Al", "Ga", "Sb", "Ga", "Sb", "Ga", "Sb", "Sb", "Al", "Sb", "Sb", "Al", "Al", "Ga", "Ga", "Sb", "Ga", "Sb", "Sb", "Sb", "Sb", "Sb", "Al", "Al", "Al", "Ga", "Pd", "Pd", "Pd", "Pd", "Pd", "Pd", "Pd", "Pd", "Pd", "Pd", "Si", "Si", "Pd", "Si", "Si", "Pd", "Si", "Si", "Pd", "Pd", "Pd", "Pd", "Pd", "Pd", "Pd", "Pd", "Pd", "Pd", "Si", "Si", "Si", "Si", "Pd", "Pd", "Si", "Si", "Pd", "Pd", "Pd", "Pd", "Pd", "Pd", "Pd", "Pd", "Pd", "Pd"], "cartesian_positions_angstrom": [[-8.659, 1.72, -16.176], [-2.079, 4.816, -16.073], [-6.037, 2.389, -15.78], [-6.115, 4.836, -15.592], [-12.639, 1.768, -15.531], [-12.645, 5.429, -15.601], [-3.658, 1.746, -15.292], [-10.115, 4.787, -15.16], [-10.508, 0.903, -14.904], [-3.975, 4.046, -14.842], [-7.907, 6.155, -14.496], [-1.361, 3.066, -14.355], [-5.177, 0.376, -14.017], [-11.561, 3.396, -13.982], [-8.821, 2.791, -13.781], [-2.275, 5.948, -13.768], [-12.861, 0.994, -13.206], [-6.379, 4.045, -13.238], [-0.264, 4.747, -12.852], [-4.404, 2.49, -12.833], [-8.735, 4.926, -12.507], [-4.099, 5.13, -12.314], [-6.957, 1.513, -12.252], [-10.588, 1.763, -12.051], [-2.029, 1.774, -11.986], [-11.112, 5.236, -11.724], [-6.587, 3.03, -9.942], [0.014, 4.69, -9.83], [-8.752, 4.67, -9.783], [-10.911, 3.135, -9.757], [-4.349, 4.55, -9.744], [-2.102, 3.089, -9.651], [-6.525, 1.57, -7.671], [-10.878, 1.541, -7.625], [-13.028, 6.159, -7.612], [-4.367, 0.018, -7.615], [-8.69, 0.055, -7.594], [-2.153, 1.482, -7.569], [-8.716, 4.62, -5.448], [-10.896, 3.076, -5.448], [-4.358, 4.62, -5.448], [-6.537, 3.076, -5.448], [0.0, 4.62, -5.448], [-2.179, 3.076, -5.448], [-8.716, 0.0, -3.269], [-10.896, 1.532, -3.269], [-4.358, 0.0, -3.269], [-6.537, 1.532, -3.269], [0.0, 0.0, -3.269], [-2.179, 1.532, -3.269], [-8.716, 4.62, -1.09], [-10.896, 3.076, -1.09], [-4.358, 4.62, -1.09], [-6.537, 3.076, -1.09], [0.0, 4.62, -1.09], [-2.179, 3.076, -1.09], [-8.716, 0.0, 1.09], [-10.896, 1.532, 1.09], [-4.358, 0.0, 1.09], [-6.537, 1.532, 1.09], [0.0, 0.0, 1.09], [-2.179, 1.532, 1.09], [-8.716, 4.62, 3.269], [-10.896, 3.076, 3.269], [-4.358, 4.62, 3.269], [-6.537, 3.076, 3.269], [0.0, 4.62, 3.269], [-2.179, 3.076, 3.269], [-8.716, 0.0, 5.448], [-10.896, 1.532, 5.448], [-4.358, 0.0, 5.448], [-6.537, 1.532, 5.448], [0.0, 0.0, 5.448], [-2.179, 1.532, 5.448], [-8.756, 4.552, 7.549], [-6.522, 3.109, 7.598], [-13.084, 4.604, 7.598], [-4.337, 4.614, 7.614], [-2.172, 3.06, 7.639], [-10.945, 3.029, 7.681], [-8.814, 0.084, 9.542], [-0.063, -0.026, 9.747], [-6.572, 1.523, 9.733], [-4.327, 0.011, 9.784], [-2.179, 1.587, 9.874], [-10.979, 1.552, 9.938], [-8.77, 5.035, 11.923], [-0.276, 4.667, 12.046], [-3.851, 4.783, 12.173], [-6.72, 2.201, 12.318], [-1.464, 2.066, 12.5], [-10.648, 1.974, 12.695], [-6.381, 5.742, 12.794], [-4.421, 1.191, 13.138], [-10.964, 4.367, 13.16], [-1.987, 6.061, 13.639], [-8.564, 3.039, 13.672], [-12.388, 0.586, 13.772], [-5.58, 3.638, 13.943], [-9.465, 0.332, 14.238], [-2.786, 3.197, 14.33], [-6.806, 1.181, 14.769], [-0.255, 4.252, 14.879], [-0.605, 1.961, 15.138], [-7.09, 5.03, 15.236], [-11.184, 2.571, 15.408], [-11.206, 5.147, 15.424], [-4.634, 1.948, 15.462], [-4.701, 5.677, 15.664], [-8.698, 1.97, 15.997], [-2.154, 5.005, 16.069], [-2.499, 1.144, 16.298], [-9.073, 4.284, 16.228], [-13.007, 0.196, 16.743], [-6.49, 3.191, 16.73], [-10.262, 0.518, 17.056], [-3.719, 3.54, 17.076], [-0.971, 3.228, 17.472], [-7.515, 0.21, 17.425], [-11.486, 4.231, 17.803], [-4.936, 1.174, 17.92], [-11.819, 1.947, 18.134], [-5.268, 5.026, 18.084], [-9.325, 5.034, 18.596], [-2.764, 1.951, 18.65], [-9.31, 2.605, 18.588], [-2.765, 5.65, 18.653], [-0.259, 4.996, 19.138], [-6.805, 1.954, 19.142], [-0.598, 1.144, 19.41], [-7.132, 4.261, 19.317], [-11.13, 0.121, 19.8], [-4.566, 3.275, 19.824], [-8.366, 0.48, 20.143], [-1.817, 3.554, 20.222], [-12.132, 3.232, 20.515], [-5.591, 0.124, 20.526], [-9.547, 4.208, 20.959], [-3.004, 1.169, 20.997]]}}, {"contact_face": "(10-11)", "contact_strains_percent": [-1.1, -4.9], "area_angstrom2": 80.4, "formula": "Al21Ga19Pd47Sb39Si19", "electron_barrier_eV": 0.44, "hole_barrier_eV": 0.41, "interface_energy_J_per_m2": 0.5, "k_mesh": [4, 2, 1], "largest_force_eV_per_angstrom": 0.071, "relaxation_settled": true, "thickest_mixed_layer_angstrom": 1.8, "contact_atoms": 66, "contact_atoms_over_3.6_angstrom_from_the_semiconductors": 36, "structure_from_the_learned_potential": {"lattice_angstrom": [[0.0, 6.152, 0.0], [-13.075, 0.0, 0.0], [0.743, -0.524, 39.76]], "species": ["Si", "Si", "Pd", "Si", "Si", "Pd", "Si", "Si", "Pd", "Pd", "Pd", "Pd", "Pd", "Pd", "Pd", "Al", "Si", "Pd", "Pd", "Pd", "Al", "Al", "Ga", "Sb", "Sb", "Pd", "Sb", "Ga", "Sb", "Sb", "Sb", "Ga", "Ga", "Sb", "Al", "Sb", "Al", "Al", "Sb", "Sb", "Sb", "Ga", "Sb", "Ga", "Ga", "Sb", "Al", "Sb", "Al", "Sb", "Al", "Ga", "Sb", "Ga", "Sb", "Ga", "Sb", "Sb", "Al", "Sb", "Al", "Sb", "Al", "Ga", "Sb", "Ga", "Sb", "Ga", "Sb", "Sb", "Al", "Sb", "Al", "Sb", "Al", "Ga", "Sb", "Ga", "Sb", "Ga", "Sb", "Sb", "Sb", "Al", "Al", "Sb", "Al", "Ga", "Ga", "Ga", "Sb", "Sb", "Sb", "Sb", "Sb", "Sb", "Al", "Al", "Al", "Pd", "Pd", "Pd", "Pd", "Pd", "Pd", "Pd", "Pd", "Pd", "Pd", "Si", "Si", "Pd", "Si", "Pd", "Si", "Si", "Si", "Pd", "Pd", "Pd", "Pd", "Pd", "Pd", "Pd", "Pd", "Pd", "Pd", "Si", "Si", "Pd", "Pd", "Si", "Si", "Si", "Si", "Pd", "Pd", "Pd", "Pd", "Pd", "Pd", "Pd", "Pd", "Pd", "Pd"], "cartesian_positions_angstrom": [[-12.38, 2.47, -18.677], [-5.852, 5.518, -18.608], [-8.627, 4.711, -18.178], [-1.914, 5.468, -18.035], [-8.506, 2.328, -18.026], [-1.887, 1.766, -18.074], [-4.295, 2.398, -17.62], [-10.965, 5.398, -17.627], [-4.039, 0.073, -17.245], [-10.726, 2.988, -17.05], [-0.029, 4.331, -17.022], [-6.534, 1.217, -16.864], [-9.349, 0.629, -16.519], [-2.69, 3.688, -16.284], [-5.502, 4.087, -16.195], [-0.187, 2.16, -15.94], [-7.493, 5.345, -16.009], [-1.644, 0.203, -15.669], [-8.171, 3.138, -15.632], [-11.843, 6.322, -15.413], [-5.787, 2.196, -14.614], [-10.29, 2.03, -14.627], [-3.169, 1.951, -14.546], [-3.886, 5.306, -14.474], [-0.397, 4.529, -14.196], [-7.809, 0.709, -14.159], [-9.776, 4.888, -14.219], [-0.053, 6.199, -11.977], [-2.148, 1.662, -12.014], [-6.412, 1.523, -12.012], [-10.976, 1.642, -12.027], [-8.837, 0.08, -11.908], [-4.211, 0.028, -11.81], [-0.01, 4.671, -9.784], [-2.14, 3.087, -9.772], [-8.72, 4.619, -9.827], [-6.56, 3.081, -9.828], [-10.929, 3.133, -9.819], [-4.347, 4.548, -9.759], [-10.885, 1.562, -7.654], [-6.542, 1.542, -7.648], [0.013, 6.178, -7.598], [-2.173, 1.533, -7.62], [-4.36, 6.158, -7.617], [-8.718, 6.156, -7.627], [-8.716, 4.62, -5.448], [-10.896, 3.076, -5.448], [-4.358, 4.62, -5.448], [-6.537, 3.076, -5.448], [0.0, 4.62, -5.448], [-2.179, 3.076, -5.448], [-8.716, 0.0, -3.269], [-10.896, 1.532, -3.269], [-4.358, 0.0, -3.269], [-6.537, 1.532, -3.269], [0.0, 0.0, -3.269], [-2.179, 1.532, -3.269], [-8.716, 4.62, -1.09], [-10.896, 3.076, -1.09], [-4.358, 4.62, -1.09], [-6.537, 3.076, -1.09], [0.0, 4.62, -1.09], [-2.179, 3.076, -1.09], [-8.716, 0.0, 1.09], [-10.896, 1.532, 1.09], [-4.358, 0.0, 1.09], [-6.537, 1.532, 1.09], [0.0, 0.0, 1.09], [-2.179, 1.532, 1.09], [-8.716, 4.62, 3.269], [-10.896, 3.076, 3.269], [-4.358, 4.62, 3.269], [-6.537, 3.076, 3.269], [0.0, 4.62, 3.269], [-2.179, 3.076, 3.269], [-8.716, 0.0, 5.448], [-10.896, 1.532, 5.448], [-4.358, 0.0, 5.448], [-6.537, 1.532, 5.448], [0.0, 0.0, 5.448], [-2.179, 1.532, 5.448], [-8.75, 4.578, 7.591], [-13.074, 4.575, 7.587], [-6.527, 3.133, 7.588], [-2.174, 3.058, 7.635], [-4.328, 4.611, 7.634], [-10.916, 3.034, 7.659], [-8.757, 0.06, 9.651], [-13.065, 6.162, 9.682], [-4.354, 0.03, 9.776], [-6.558, 1.521, 9.714], [-2.157, 1.57, 9.846], [-10.925, 1.577, 9.929], [-8.486, 4.902, 12.006], [-0.238, 4.877, 12.055], [-4.475, 5.072, 12.264], [-1.645, 2.351, 12.402], [-6.28, 1.929, 12.293], [-11.145, 1.887, 12.663], [-10.838, 5.6, 13.031], [-4.07, 2.682, 13.169], [-6.597, 3.934, 13.59], [-0.098, 0.804, 13.699], [-2.812, 0.267, 13.781], [-9.412, 3.238, 13.777], [-5.634, 0.517, 14.219], [-12.246, 3.518, 14.273], [-8.295, 5.854, 14.568], [-1.746, 2.678, 14.876], [-7.817, 1.947, 14.891], [-1.407, 4.985, 15.008], [-10.461, 1.245, 15.346], [-10.406, 4.914, 15.337], [-3.794, 4.382, 15.559], [-3.861, 1.801, 15.422], [-12.896, 1.864, 16.032], [-6.448, 5.013, 15.969], [-5.986, 2.71, 16.166], [-12.558, 5.692, 16.19], [-8.564, 3.726, 16.593], [-2.056, 0.556, 16.707], [-11.31, 3.33, 17.02], [-4.861, 0.266, 17.045], [-7.627, 0.675, 17.265], [-1.034, 3.683, 17.401], [-10.144, 5.758, 17.757], [-3.598, 2.657, 17.821], [-9.792, 1.887, 18.052], [-3.281, 4.961, 18.085], [-12.341, 1.228, 18.519], [-5.762, 4.298, 18.587], [-12.293, 4.944, 18.564], [-5.775, 1.864, 18.588], [-8.252, 4.966, 18.967], [-1.735, 1.886, 19.067], [-7.94, 2.644, 19.277], [-1.422, 5.738, 19.344], [-10.452, 3.744, 19.821], [-3.951, 0.652, 19.838], [-0.18, 3.344, 20.105], [-6.743, 0.23, 20.147], [-9.509, 0.6, 20.452], [-2.944, 3.651, 20.511], [-12.066, 5.818, 20.879], [-5.554, 2.707, 20.963]]}, "structure_relaxed_in_r2scan": {"lattice_angstrom": [[0.0, 6.152, 0.0], [-13.075, 0.0, 0.0], [0.7, -0.515, 39.743]], "species": ["Si", "Si", "Pd", "Si", "Si", "Pd", "Si", "Si", "Pd", "Pd", "Pd", "Pd", "Pd", "Pd", "Pd", "Al", "Si", "Pd", "Pd", "Pd", "Al", "Al", "Ga", "Sb", "Sb", "Pd", "Sb", "Ga", "Sb", "Sb", "Sb", "Ga", "Ga", "Sb", "Al", "Sb", "Al", "Al", "Sb", "Sb", "Sb", "Ga", "Sb", "Ga", "Ga", "Sb", "Al", "Sb", "Al", "Sb", "Al", "Ga", "Sb", "Ga", "Sb", "Ga", "Sb", "Sb", "Al", "Sb", "Al", "Sb", "Al", "Ga", "Sb", "Ga", "Sb", "Ga", "Sb", "Sb", "Al", "Sb", "Al", "Sb", "Al", "Ga", "Sb", "Ga", "Sb", "Ga", "Sb", "Sb", "Sb", "Al", "Al", "Sb", "Al", "Ga", "Ga", "Ga", "Sb", "Sb", "Sb", "Sb", "Sb", "Sb", "Al", "Al", "Al", "Pd", "Pd", "Pd", "Pd", "Pd", "Pd", "Pd", "Pd", "Pd", "Pd", "Si", "Si", "Pd", "Si", "Pd", "Si", "Si", "Si", "Pd", "Pd", "Pd", "Pd", "Pd", "Pd", "Pd", "Pd", "Pd", "Pd", "Si", "Si", "Pd", "Pd", "Si", "Si", "Si", "Si", "Pd", "Pd", "Pd", "Pd", "Pd", "Pd", "Pd", "Pd", "Pd", "Pd"], "cartesian_positions_angstrom": [[-12.365, 2.447, -18.666], [-5.807, 5.498, -18.646], [-8.578, 4.732, -18.18], [-1.871, 5.471, -18.038], [-8.466, 2.338, -18.046], [-1.888, 1.766, -18.096], [-4.295, 2.387, -17.595], [-10.934, 5.383, -17.62], [-4.011, 0.061, -17.266], [-10.68, 3.004, -17.107], [-0.007, 4.315, -17.01], [-6.548, 1.189, -16.881], [-9.33, 0.638, -16.508], [-2.708, 3.708, -16.315], [-5.493, 4.109, -16.15], [-0.185, 2.162, -15.923], [-7.483, 5.343, -15.976], [-1.588, 0.165, -15.677], [-8.179, 3.153, -15.644], [-11.809, 6.315, -15.424], [-5.817, 2.197, -14.618], [-10.337, 2.068, -14.661], [-3.211, 1.938, -14.592], [-3.883, 5.387, -14.476], [-0.335, 4.526, -14.17], [-7.866, 0.732, -14.141], [-9.816, 4.864, -14.152], [-0.101, 6.213, -11.985], [-2.197, 1.683, -12.02], [-6.399, 1.496, -12.005], [-10.977, 1.621, -12.032], [-8.839, 0.053, -11.895], [-4.217, -0.016, -11.821], [-0.024, 4.682, -9.789], [-2.154, 3.08, -9.766], [-8.725, 4.612, -9.81], [-6.562, 3.066, -9.834], [-10.942, 3.13, -9.827], [-4.358, 4.55, -9.739], [-10.897, 1.554, -7.653], [-6.551, 1.534, -7.644], [0.008, 6.168, -7.603], [-2.177, 1.52, -7.612], [-4.369, 6.159, -7.618], [-8.725, 6.157, -7.625], [-8.716, 4.62, -5.448], [-10.896, 3.076, -5.448], [-4.358, 4.62, -5.448], [-6.537, 3.076, -5.448], [0.0, 4.62, -5.448], [-2.179, 3.076, -5.448], [-8.716, 0.0, -3.269], [-10.896, 1.532, -3.269], [-4.358, 0.0, -3.269], [-6.537, 1.532, -3.269], [0.0, 0.0, -3.269], [-2.179, 1.532, -3.269], [-8.716, 4.62, -1.09], [-10.896, 3.076, -1.09], [-4.358, 4.62, -1.09], [-6.537, 3.076, -1.09], [0.0, 4.62, -1.09], [-2.179, 3.076, -1.09], [-8.716, 0.0, 1.09], [-10.896, 1.532, 1.09], [-4.358, 0.0, 1.09], [-6.537, 1.532, 1.09], [0.0, 0.0, 1.09], [-2.179, 1.532, 1.09], [-8.716, 4.62, 3.269], [-10.896, 3.076, 3.269], [-4.358, 4.62, 3.269], [-6.537, 3.076, 3.269], [0.0, 4.62, 3.269], [-2.179, 3.076, 3.269], [-8.716, 0.0, 5.448], [-10.896, 1.532, 5.448], [-4.358, 0.0, 5.448], [-6.537, 1.532, 5.448], [0.0, 0.0, 5.448], [-2.179, 1.532, 5.448], [-8.74, 4.581, 7.573], [-13.063, 4.582, 7.577], [-6.516, 3.13, 7.608], [-2.165, 3.056, 7.646], [-4.319, 4.62, 7.632], [-10.902, 3.035, 7.661], [-8.759, 0.045, 9.643], [-13.03, 6.146, 9.688], [-4.347, 0.01, 9.795], [-6.555, 1.499, 9.721], [-2.134, 1.547, 9.848], [-10.916, 1.589, 9.927], [-8.542, 4.906, 11.992], [-0.259, 4.908, 12.051], [-4.495, 5.093, 12.263], [-1.655, 2.371, 12.398], [-6.244, 1.934, 12.306], [-11.141, 1.88, 12.693], [-10.852, 5.606, 13.075], [-4.093, 2.736, 13.22], [-6.66, 3.924, 13.56], [-0.127, 0.806, 13.694], [-2.829, 0.288, 13.791], [-9.404, 3.254, 13.809], [-5.609, 0.507, 14.213], [-12.224, 3.492, 14.278], [-8.285, 5.858, 14.596], [-1.738, 2.716, 14.857], [-7.842, 1.939, 14.928], [-1.42, 5.007, 15.04], [-10.436, 1.25, 15.39], [-10.403, 4.926, 15.364], [-3.786, 4.403, 15.605], [-3.842, 1.822, 15.444], [-12.907, 1.858, 16.032], [-6.428, 5.004, 15.956], [-5.987, 2.695, 16.133], [-12.557, 5.689, 16.189], [-8.562, 3.731, 16.597], [-2.07, 0.574, 16.684], [-11.313, 3.344, 17.01], [-4.866, 0.288, 17.047], [-7.617, 0.652, 17.28], [-1.026, 3.658, 17.415], [-10.144, 5.76, 17.767], [-3.603, 2.663, 17.83], [-9.794, 1.889, 18.029], [-3.277, 4.969, 18.054], [-12.341, 1.24, 18.496], [-5.774, 4.3, 18.557], [-12.304, 4.952, 18.557], [-5.779, 1.878, 18.574], [-8.269, 4.958, 18.986], [-1.726, 1.89, 19.061], [-7.952, 2.642, 19.271], [-1.429, 5.739, 19.327], [-10.468, 3.726, 19.801], [-3.953, 0.643, 19.818], [-0.179, 3.356, 20.101], [-6.737, 0.242, 20.109], [-9.491, 0.565, 20.48], [-2.924, 3.619, 20.533], [-12.07, 5.817, 20.86], [-5.549, 2.703, 20.936]]}}, {"contact_face": "(10-10)", "contact_strains_percent": [-0.4, -4.9], "area_angstrom2": 107.2, "formula": "Al25Ga23Pd81Sb43Si35", "electron_barrier_eV": 0.56, "hole_barrier_eV": 0.29, "interface_energy_J_per_m2": 0.52, "rough_electron_barriers_at_the_semiconductors_upper_and_lower_faces_from_the_field_in_its_middle_eV": [0.63, 0.48], "k_mesh": [4, 2, 1], "largest_force_eV_per_angstrom": 0.064, "relaxation_settled": true, "thickest_mixed_layer_angstrom": 0.5, "contact_atoms": 116, "contact_atoms_over_3.6_angstrom_from_the_semiconductors": 78, "structure_from_the_learned_potential": {"lattice_angstrom": [[0.0, 6.152, 0.0], [-17.433, 0.0, 0.0], [-4.956, 3.044, 39.019]], "species": ["Pd", "Pd", "Pd", "Pd", "Pd", "Pd", "Pd", "Pd", "Pd", "Si", "Si", "Pd", "Pd", "Si", "Pd", "Si", "Pd", "Pd", "Pd", "Si", "Pd", "Pd", "Pd", "Pd", "Pd", "Al", "Al", "Ga", "Ga", "Sb", "Sb", "Al", "Al", "Al", "Al", "Sb", "Sb", "Sb", "Sb", "Sb", "Sb", "Sb", "Sb", "Ga", "Ga", "Ga", "Ga", "Sb", "Al", "Sb", "Al", "Sb", "Al", "Sb", "Al", "Ga", "Sb", "Ga", "Sb", "Ga", "Sb", "Ga", "Sb", "Sb", "Al", "Sb", "Al", "Sb", "Al", "Sb", "Al", "Ga", "Sb", "Ga", "Sb", "Ga", "Sb", "Ga", "Sb", "Sb", "Al", "Sb", "Al", "Sb", "Al", "Sb", "Al", "Ga", "Sb", "Ga", "Sb", "Ga", "Sb", "Ga", "Sb", "Sb", "Al", "Al", "Sb", "Al", "Al", "Sb", "Sb", "Sb", "Sb", "Ga", "Sb", "Ga", "Ga", "Ga", "Sb", "Pd", "Sb", "Ga", "Al", "Al", "Al", "Pd", "Pd", "Pd", "Pd", "Pd", "Pd", "Pd", "Pd", "Pd", "Pd", "Si", "Si", "Si", "Si", "Si", "Pd", "Pd", "Pd", "Pd", "Pd", "Pd", "Pd", "Pd", "Pd", "Pd", "Si", "Si", "Si", "Si", "Si", "Pd", "Pd", "Pd", "Pd", "Pd", "Pd", "Pd", "Pd", "Pd", "Pd", "Si", "Si", "Si", "Si", "Si", "Pd", "Pd", "Pd", "Pd", "Pd", "Pd", "Pd", "Pd", "Pd", "Pd", "Si", "Si", "Si", "Si", "Si", "Pd", "Pd", "Pd", "Pd", "Pd", "Pd", "Pd", "Pd", "Pd", "Pd", "Si", "Si", "Si", "Si", "Si", "Pd", "Pd", "Pd", "Pd", "Pd", "Pd", "Pd", "Pd", "Pd", "Pd", "Si", "Si", "Si", "Si", "Si"], "cartesian_positions_angstrom": [[-14.295, 2.867, -15.287], [-10.709, 2.859, -15.273], [-7.247, 2.82, -15.238], [-3.644, 2.766, -15.204], [-0.448, 2.798, -15.165], [-12.536, 1.109, -14.197], [-16.058, 1.111, -14.007], [-8.987, 1.12, -13.975], [-5.384, 1.114, -13.804], [-5.499, 3.574, -13.72], [-12.495, 3.556, -13.742], [-3.668, 5.071, -13.668], [-2.05, 1.125, -13.55], [-15.982, 3.549, -13.681], [-7.252, 5.18, -13.598], [-9.053, 3.57, -13.606], [-0.349, 5.099, -13.496], [-14.244, 5.189, -13.55], [-10.799, 5.187, -13.526], [-2.009, 3.463, -13.274], [-7.238, 2.733, -12.248], [-10.916, 2.374, -12.229], [-14.147, 2.612, -12.226], [-3.992, 2.804, -11.893], [0.024, 2.665, -11.871], [-12.454, 0.314, -11.832], [-3.703, 0.356, -11.649], [-9.585, 0.271, -11.628], [-0.904, 0.33, -11.376], [-15.439, 0.423, -11.458], [-6.584, 0.368, -11.39], [-2.119, 2.59, -10.175], [-15.287, 3.119, -10.022], [-6.45, 3.181, -9.951], [-10.925, 3.012, -9.895], [-4.129, 4.599, -9.757], [-13.024, 4.699, -9.801], [-0.198, 4.504, -9.709], [-8.781, 4.653, -9.691], [-15.267, 1.605, -7.718], [-6.515, 1.605, -7.704], [-2.169, 1.54, -7.677], [-10.909, 1.562, -7.642], [-13.099, 0.033, -7.602], [-4.34, 0.035, -7.564], [0.004, 0.028, -7.566], [-8.711, 0.066, -7.57], [-13.075, 4.62, -5.448], [-15.254, 3.076, -5.448], [-8.716, 4.62, -5.448], [-10.896, 3.076, -5.448], [-4.358, 4.62, -5.448], [-6.537, 3.076, -5.448], [0.0, 4.62, -5.448], [-2.179, 3.076, -5.448], [-13.075, 0.0, -3.269], [-15.254, 1.532, -3.269], [-8.716, 0.0, -3.269], [-10.896, 1.532, -3.269], [-4.358, 0.0, -3.269], [-6.537, 1.532, -3.269], [0.0, 0.0, -3.269], [-2.179, 1.532, -3.269], [-13.075, 4.62, -1.09], [-15.254, 3.076, -1.09], [-8.716, 4.62, -1.09], [-10.896, 3.076, -1.09], [-4.358, 4.62, -1.09], [-6.537, 3.076, -1.09], [0.0, 4.62, -1.09], [-2.179, 3.076, -1.09], [-13.075, 0.0, 1.09], [-15.254, 1.532, 1.09], [-8.716, 0.0, 1.09], [-10.896, 1.532, 1.09], [-4.358, 0.0, 1.09], [-6.537, 1.532, 1.09], [0.0, 0.0, 1.09], [-2.179, 1.532, 1.09], [-13.075, 4.62, 3.269], [-15.254, 3.076, 3.269], [-8.716, 4.62, 3.269], [-10.896, 3.076, 3.269], [-4.358, 4.62, 3.269], [-6.537, 3.076, 3.269], [0.0, 4.62, 3.269], [-2.179, 3.076, 3.269], [-13.075, 0.0, 5.448], [-15.254, 1.532, 5.448], [-8.716, 0.0, 5.448], [-10.896, 1.532, 5.448], [-4.358, 0.0, 5.448], [-6.537, 1.532, 5.448], [0.0, 0.0, 5.448], [-2.179, 1.532, 5.448], [-0.012, 4.487, 7.548], [-6.538, 3.114, 7.59], [-10.896, 3.118, 7.581], [-8.716, 4.642, 7.642], [-15.229, 3.021, 7.639], [-2.244, 3.031, 7.658], [-13.089, 4.633, 7.668], [-4.356, 4.657, 7.676], [-6.57, 1.606, 9.761], [-10.833, 1.606, 9.75], [-8.702, 6.121, 9.89], [-15.278, 1.477, 9.88], [-13.016, 6.117, 9.941], [-17.292, 5.346, 9.994], [-4.411, 6.07, 9.997], [-2.354, 1.704, 10.025], [-0.066, 1.238, 11.317], [-13.756, 3.487, 11.52], [-3.63, 3.41, 11.713], [-7.041, 3.378, 11.735], [-10.314, 3.308, 11.769], [-0.184, 3.583, 11.809], [-1.945, 5.492, 12.141], [-15.694, 5.39, 12.17], [-8.758, 5.319, 12.215], [-12.089, 5.541, 12.216], [-5.195, 5.385, 12.237], [-5.246, 2.053, 13.442], [-15.753, 2.059, 13.459], [-12.242, 2.055, 13.439], [-8.692, 2.058, 13.469], [-1.743, 2.066, 13.503], [-6.983, 0.382, 13.562], [-13.958, 0.412, 13.61], [-10.44, 0.443, 13.638], [-0.042, 0.386, 13.663], [-3.526, 0.428, 13.676], [-13.977, 4.139, 14.087], [-6.965, 4.121, 14.106], [-10.496, 4.115, 14.116], [-3.481, 4.117, 14.138], [-17.48, 4.155, 14.17], [-12.228, 5.913, 15.249], [-15.698, 5.902, 15.258], [-8.717, 5.897, 15.249], [-5.257, 5.9, 15.265], [-1.78, 5.912, 15.293], [-12.242, 3.509, 15.659], [-15.701, 3.499, 15.678], [-1.777, 3.496, 15.713], [-5.238, 3.502, 15.667], [-8.726, 3.508, 15.656], [-13.981, 1.792, 15.925], [-17.443, 1.778, 15.976], [-3.512, 1.78, 15.957], [-6.985, 1.797, 15.929], [-10.481, 1.794, 15.908], [-13.963, 4.842, 17.244], [-17.446, 4.835, 17.257], [-3.511, 4.858, 17.273], [-6.999, 4.847, 17.255], [-10.479, 4.846, 17.229], [-12.217, 0.458, 17.561], [-15.702, 0.458, 17.569], [-1.744, 0.46, 17.596], [-5.263, 0.463, 17.572], [-8.74, 0.459, 17.559], [-12.226, 2.76, 17.959], [-15.701, 2.753, 18.0], [-1.761, 2.76, 18.004], [-5.256, 2.766, 17.971], [-8.745, 2.762, 17.958], [-13.936, 1.154, 19.548], [-17.46, 1.156, 19.582], [-3.517, 1.149, 19.508], [-7.008, 1.152, 19.485], [-10.484, 1.153, 19.49], [-13.942, 3.562, 19.535], [-17.45, 3.564, 19.556], [-3.53, 3.565, 19.53], [-7.002, 3.557, 19.519], [-10.475, 3.552, 19.52], [-12.201, 5.18, 19.515], [-15.699, 5.191, 19.51], [-1.773, 5.18, 19.532], [-5.263, 5.194, 19.527], [-8.751, 5.186, 19.519], [-12.184, 2.768, 21.099], [-15.684, 2.777, 21.075], [-1.813, 2.772, 21.086], [-5.256, 2.754, 21.062], [-8.745, 2.749, 21.061], [-12.178, 0.456, 21.47], [-15.675, 0.468, 21.453], [-1.804, 0.464, 21.452], [-5.278, 0.45, 21.501], [-8.715, 0.44, 21.49], [-13.937, 4.856, 21.782], [-17.451, 4.861, 21.788], [-3.568, 4.854, 21.827], [-6.989, 4.813, 21.766], [-10.442, 4.842, 21.829], [-13.937, 1.821, 23.111], [-17.456, 1.799, 23.061], [-3.615, 1.779, 23.118], [-6.983, 1.756, 23.006], [-10.422, 1.734, 23.076], [-12.123, 3.519, 23.43], [-15.651, 3.53, 23.377], [-1.869, 3.508, 23.362], [-5.4, 3.503, 23.467], [-8.659, 3.498, 23.421]]}, "structure_relaxed_in_r2scan": {"lattice_angstrom": [[0.0, 6.152, 0.0], [-17.433, 0.0, 0.0], [-4.952, 2.992, 39.008]], "species": ["Pd", "Pd", "Pd", "Pd", "Pd", "Pd", "Pd", "Pd", "Pd", "Si", "Si", "Pd", "Pd", "Si", "Pd", "Si", "Pd", "Pd", "Pd", "Si", "Pd", "Pd", "Pd", "Pd", "Pd", "Al", "Al", "Ga", "Ga", "Sb", "Sb", "Al", "Al", "Al", "Al", "Sb", "Sb", "Sb", "Sb", "Sb", "Sb", "Sb", "Sb", "Ga", "Ga", "Ga", "Ga", "Sb", "Al", "Sb", "Al", "Sb", "Al", "Sb", "Al", "Ga", "Sb", "Ga", "Sb", "Ga", "Sb", "Ga", "Sb", "Sb", "Al", "Sb", "Al", "Sb", "Al", "Sb", "Al", "Ga", "Sb", "Ga", "Sb", "Ga", "Sb", "Ga", "Sb", "Sb", "Al", "Sb", "Al", "Sb", "Al", "Sb", "Al", "Ga", "Sb", "Ga", "Sb", "Ga", "Sb", "Ga", "Sb", "Sb", "Al", "Al", "Sb", "Al", "Al", "Sb", "Sb", "Sb", "Sb", "Ga", "Sb", "Ga", "Ga", "Ga", "Sb", "Pd", "Sb", "Ga", "Al", "Al", "Al", "Pd", "Pd", "Pd", "Pd", "Pd", "Pd", "Pd", "Pd", "Pd", "Pd", "Si", "Si", "Si", "Si", "Si", "Pd", "Pd", "Pd", "Pd", "Pd", "Pd", "Pd", "Pd", "Pd", "Pd", "Si", "Si", "Si", "Si", "Si", "Pd", "Pd", "Pd", "Pd", "Pd", "Pd", "Pd", "Pd", "Pd", "Pd", "Si", "Si", "Si", "Si", "Si", "Pd", "Pd", "Pd", "Pd", "Pd", "Pd", "Pd", "Pd", "Pd", "Pd", "Si", "Si", "Si", "Si", "Si", "Pd", "Pd", "Pd", "Pd", "Pd", "Pd", "Pd", "Pd", "Pd", "Pd", "Si", "Si", "Si", "Si", "Si", "Pd", "Pd", "Pd", "Pd", "Pd", "Pd", "Pd", "Pd", "Pd", "Pd", "Si", "Si", "Si", "Si", "Si"], "cartesian_positions_angstrom": [[-14.318, 2.885, -15.271], [-10.719, 2.862, -15.276], [-7.227, 2.829, -15.249], [-3.666, 2.793, -15.196], [-0.426, 2.823, -15.173], [-12.542, 1.098, -14.232], [-16.06, 1.132, -13.975], [-8.976, 1.118, -14.016], [-5.416, 1.136, -13.818], [-5.52, 3.569, -13.716], [-12.482, 3.552, -13.764], [-3.706, 5.122, -13.632], [-2.053, 1.163, -13.549], [-15.983, 3.554, -13.653], [-7.251, 5.169, -13.594], [-9.062, 3.57, -13.662], [-0.347, 5.14, -13.505], [-14.244, 5.183, -13.529], [-10.8, 5.186, -13.529], [-2.023, 3.509, -13.394], [-7.295, 2.722, -12.228], [-10.899, 2.359, -12.245], [-14.067, 2.591, -12.205], [-3.985, 2.838, -11.911], [-0.075, 2.704, -11.881], [-12.459, 0.34, -11.835], [-3.698, 0.398, -11.625], [-9.533, 0.283, -11.67], [-0.898, 0.326, -11.384], [-15.454, 0.453, -11.428], [-6.56, 0.379, -11.385], [-2.138, 2.572, -10.162], [-15.255, 3.108, -10.039], [-6.503, 3.177, -9.944], [-10.939, 2.964, -9.916], [-4.163, 4.585, -9.784], [-13.004, 4.71, -9.796], [-0.192, 4.48, -9.717], [-8.812, 4.661, -9.693], [-15.266, 1.6, -7.726], [-6.511, 1.592, -7.71], [-2.167, 1.525, -7.675], [-10.916, 1.556, -7.633], [-13.104, 0.022, -7.595], [-4.336, 0.029, -7.551], [0.014, 0.025, -7.552], [-8.714, 0.057, -7.567], [-13.075, 4.62, -5.448], [-15.254, 3.076, -5.448], [-8.716, 4.62, -5.448], [-10.896, 3.076, -5.448], [-4.358, 4.62, -5.448], [-6.537, 3.076, -5.448], [0.0, 4.62, -5.448], [-2.179, 3.076, -5.448], [-13.075, 0.0, -3.269], [-15.254, 1.532, -3.269], [-8.716, 0.0, -3.269], [-10.896, 1.532, -3.269], [-4.358, 0.0, -3.269], [-6.537, 1.532, -3.269], [0.0, 0.0, -3.269], [-2.179, 1.532, -3.269], [-13.075, 4.62, -1.09], [-15.254, 3.076, -1.09], [-8.716, 4.62, -1.09], [-10.896, 3.076, -1.09], [-4.358, 4.62, -1.09], [-6.537, 3.076, -1.09], [0.0, 4.62, -1.09], [-2.179, 3.076, -1.09], [-13.075, 0.0, 1.09], [-15.254, 1.532, 1.09], [-8.716, 0.0, 1.09], [-10.896, 1.532, 1.09], [-4.358, 0.0, 1.09], [-6.537, 1.532, 1.09], [0.0, 0.0, 1.09], [-2.179, 1.532, 1.09], [-13.075, 4.62, 3.269], [-15.254, 3.076, 3.269], [-8.716, 4.62, 3.269], [-10.896, 3.076, 3.269], [-4.358, 4.62, 3.269], [-6.537, 3.076, 3.269], [0.0, 4.62, 3.269], [-2.179, 3.076, 3.269], [-13.075, 0.0, 5.448], [-15.254, 1.532, 5.448], [-8.716, 0.0, 5.448], [-10.896, 1.532, 5.448], [-4.358, 0.0, 5.448], [-6.537, 1.532, 5.448], [0.0, 0.0, 5.448], [-2.179, 1.532, 5.448], [-0.018, 4.515, 7.553], [-6.521, 3.105, 7.6], [-10.896, 3.124, 7.571], [-8.708, 4.646, 7.636], [-15.229, 3.044, 7.629], [-2.244, 3.047, 7.65], [-13.088, 4.652, 7.667], [-4.353, 4.68, 7.672], [-6.59, 1.581, 9.767], [-10.8, 1.621, 9.739], [-8.71, 6.065, 9.911], [-15.238, 1.464, 9.853], [-12.969, 6.116, 9.945], [-17.283, 5.44, 9.978], [-4.386, 6.071, 10.001], [-2.374, 1.768, 10.034], [-0.047, 1.313, 11.333], [-13.75, 3.441, 11.55], [-3.719, 3.42, 11.711], [-7.021, 3.342, 11.77], [-10.319, 3.325, 11.772], [-0.192, 3.65, 11.83], [-1.916, 5.541, 12.139], [-15.662, 5.44, 12.107], [-8.706, 5.279, 12.228], [-12.128, 5.515, 12.242], [-5.256, 5.401, 12.232], [-5.253, 2.024, 13.465], [-15.748, 2.015, 13.452], [-12.217, 2.024, 13.488], [-8.701, 2.04, 13.468], [-1.74, 2.038, 13.5], [-6.996, 0.364, 13.615], [-13.954, 0.395, 13.645], [-10.425, 0.404, 13.63], [-0.032, 0.353, 13.643], [-3.536, 0.408, 13.668], [-14.009, 4.109, 14.125], [-6.957, 4.088, 14.165], [-10.495, 4.094, 14.141], [-3.476, 4.101, 14.132], [-17.46, 4.126, 14.187], [-12.237, 5.892, 15.247], [-15.724, 5.908, 15.262], [-8.732, 5.888, 15.249], [-5.237, 5.896, 15.264], [-1.758, 5.907, 15.266], [-12.239, 3.489, 15.676], [-15.694, 3.5, 15.721], [-1.784, 3.498, 15.719], [-5.228, 3.488, 15.682], [-8.732, 3.489, 15.662], [-13.996, 1.764, 15.943], [-17.444, 1.787, 15.974], [-3.489, 1.766, 15.95], [-6.984, 1.76, 15.956], [-10.492, 1.766, 15.924], [-13.973, 4.866, 17.26], [-17.456, 4.845, 17.256], [-3.491, 4.881, 17.275], [-6.996, 4.872, 17.263], [-10.485, 4.879, 17.259], [-12.22, 0.472, 17.55], [-15.714, 0.474, 17.57], [-1.755, 0.474, 17.582], [-5.255, 0.473, 17.556], [-8.739, 0.47, 17.544], [-12.236, 2.76, 17.974], [-15.707, 2.756, 18.023], [-1.759, 2.76, 18.012], [-5.23, 2.772, 17.97], [-8.753, 2.77, 17.954], [-13.946, 1.171, 19.582], [-17.464, 1.175, 19.611], [-3.514, 1.159, 19.511], [-7.001, 1.171, 19.444], [-10.479, 1.166, 19.482], [-13.947, 3.583, 19.537], [-17.458, 3.58, 19.56], [-3.527, 3.581, 19.526], [-6.999, 3.567, 19.488], [-10.471, 3.574, 19.505], [-12.205, 5.203, 19.508], [-15.713, 5.211, 19.505], [-1.77, 5.197, 19.522], [-5.268, 5.206, 19.516], [-8.73, 5.203, 19.517], [-12.174, 2.775, 21.078], [-15.692, 2.789, 21.072], [-1.819, 2.778, 21.08], [-5.264, 2.753, 21.045], [-8.735, 2.748, 21.043], [-12.186, 0.473, 21.469], [-15.697, 0.483, 21.464], [-1.8, 0.479, 21.462], [-5.31, 0.459, 21.49], [-8.692, 0.456, 21.488], [-13.938, 4.887, 21.743], [-17.471, 4.888, 21.768], [-3.575, 4.883, 21.781], [-6.99, 4.809, 21.771], [-10.428, 4.877, 21.777], [-13.927, 1.765, 23.088], [-17.464, 1.751, 23.054], [-3.62, 1.746, 23.11], [-6.983, 1.756, 23.062], [-10.412, 1.719, 23.082], [-12.141, 3.478, 23.4], [-15.641, 3.476, 23.37], [-1.879, 3.471, 23.359], [-5.354, 3.493, 23.412], [-8.699, 3.478, 23.381]]}}], "notes_on_the_results": {"notes": ["in 1 of its 3 cells the two crystals have mixed, so the interface isn't abrupt: the barrier there is that of the mixed layer found, and not of the contact's own crystal and face, and the interface energy includes the heat of that reaction, as far as this thin cell and short search let it go", "the search could add or remove atoms at the chemical potentials given, as if from a reservoir, and the interface energy includes what that gained; had the two crystals been their only source, with pure elements left over or the alloy's proportions shifted, the same cells would give 1.03 J/m², or less if those elements reacted in turn"]}, "run_times": ["structure search with the learned potential PET-MAD, 5 runs (139 to 207 atoms): 779 to 1,750 s each on 16 vCPUs (AMD EPYC, Intel Xeon).", "r²SCAN relaxation in our DFT code, 2 runs (139 to 145 atoms): 170 to 284 s each on 16 vCPUs (AMD EPYC, Intel Xeon).", "r²SCAN single point in our DFT code (139 atoms): 934 s on 16 vCPUs (Intel Xeon).", "r²SCAN single point in our DFT code (145 atoms): 158 s on 16 vCPUs (AMD EPYC).", "r²SCAN relaxation in our DFT code (207 atoms): 263 s on 60 vCPUs (Intel Xeon).", "r²SCAN single point in our DFT code (207 atoms): 245 s on 60 vCPUs (Intel Xeon)."]}